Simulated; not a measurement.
{"molecule": "PtBr2(CO)2", "what": "The cross section and rate for the ionisation of dibromodicarbonylplatinum by electrons, with its polarisability, in the gas", "formula": "C2Br2O2Pt", "ligands": {"CO": "carbonyl"}, "about": "Each species is calculated as one molecule in vacuum, in its lowest form found. Molecules are chosen to fill series, and some have never been made.", "series": ["The ions of MBr2(CO)2, in the gas", "The ions of PtBrₙ(CO)2, in the gas", "The ions of PtBr2(CO)ₙ, in the gas"], "method": {"structure": "The lowest form found of the neutral, a singlet, from starts that the learned potential OrbMol-v2 proposed. It was relaxed in ωB97X-D3(BJ), in PySCF.", "cross_section": "The binary-encounter-Bethe (BEB) model of Kim and Rudd (Phys. Rev. A 50, 3954), a formula with no fitted constant, on the binding and kinetic energies of Hartree–Fock orbitals from PySCF 2.15.1. Those are in def2-TZVP. The level with the largest share (94%) of the orbital that ωB97X-D3(BJ)'s ion lacks is moved to ωB97M-V's vertical ionisation energy, as is any that lies above that, and the others keep Hartree–Fock's energies, which are often too deep. The rates depend strongly on those levels, so they're rougher than the peak. It's the total over all the ions that a collision gives, but leaves out excitation followed by autoionisation. Orbitals of like energies are listed together. Atoms beyond Ne have that basis uncontracted, and SBKJC core potentials, after Huo and Kim (Chem. Phys. Lett. 319, 576). Ionisation from those cores is left out.", "on_G₀W₀'s_levels": "The same sum, on ωB97X-D3(BJ)'s orbitals in that basis, with their binding energies from PySCF's G₀W₀ (density-fitted, by analytic continuation), and with no level moved. Each estimates a band of the photoelectron spectrum, without spin–orbit coupling, though beyond about 20 eV a real band often breaks up into satellites. Levels that DFT puts deeper than 40 eV only keep DFT's energies, and are marked so. A level's make-up is Löwdin's, in the free atoms' orbitals.", "dipole_and_polarisability": "ωB97M-V without its VV10 term, in PySCF, with all electrons in x2c-TZVPPall and diffuse functions. The polarisability is the electronic part alone, from the dipole in small static fields."}, "checks_against_measurements": ["On 1 measured peak cross section of a transition metal's compound, BEB on Hartree–Fock's levels is off by 0.30 Å² (2.0%), but that is too few to judge. BEB on G₀W₀'s levels is off by 9.7%.", "The rates, and the cross sections away from the peak, aren't checked.", "On 23 measured first photoelectron bands of transition metals' compounds (mostly closed shells), G₀W₀ is off by a mean of 0.25 eV (2.6%) and at most 0.7 eV, which passes the limit of 5% that was set beforehand. Their deeper levels aren't checked.", "On 16 measured polarisabilities (of hydrides, halides, three metallocenes and OsO4), ωB97M-V is off by a mean of 0.31 Å³ (3.6%), which passes the limit of 6% that was set beforehand, as do its trends. It had no case like this one, so this counts as unchecked."], "vertical_ionisation_energy_eV": {"ωB97M-V": 9.62, "PBE0-D3(BJ)": 9.41, "r²SCAN-D4": 9.34, "B2GP-PLYP-D3(BJ)": 9.52, "CCSD(T)": 9.61}, "Hartree–Fock_orbitals_[binding_eV,kinetic_eV,electrons]": [[10.3, 20.4, 2], [10.3, 23.3, 2, "moved to the ionisation energy"], [10.7, 24.4, 2], [10.9, 21.7, 2], [12.3, 26.8, 2], [13.0, 27.2, 2], [13.5, 53.1, 2], [14.7, 58.6, 4], [15.8, 58.3, 2], [19.4, 53.2, 6], [19.8, 50.4, 2], [20.7, 54.3, 2], [21.1, 52.6, 2], [24.0, 65.5, 4], [27.3, 14.5, 4], [43.2, 78.5, 4], [73.8, 63.9, 6], [123.9, 49.1, 2], [312.0, 436.1, 4], [564.1, 794.4, 4]], "BEB_cross_section_Å²": {"10 eV": 0.0648, "12 eV": 1.01, "15 eV": 3.2, "20 eV": 6.78, "30 eV": 12.1, "50 eV": 16.5, "70 eV": 17.5, "100 eV": 17.1, "200 eV": 13.7, "500 eV": 8.2, "1000 eV": 5.01}, "its_peak": {"eV": 75, "Å²": 17.5}, "BEB_rate_coefficient_for_Maxwellian_electrons_m³_per_s": {"kT = 2 eV": {"value": 5.2e-16, "with_the_methods'_highest_and_lowest_ionisation_energies": [5.2e-16, 5.6e-16]}, "kT = 3 eV": {"value": 4.1e-15, "with_the_methods'_highest_and_lowest_ionisation_energies": [4.1e-15, 4.3e-15]}, "kT = 5 eV": {"value": 2.5e-14, "with_the_methods'_highest_and_lowest_ionisation_energies": [2.5e-14, 2.6e-14]}, "kT = 10 eV": {"value": 1.2e-13, "with_the_methods'_highest_and_lowest_ionisation_energies": [1.2e-13, 1.3e-13]}}, "on_G₀W₀'s_levels": {"G₀W₀_levels_[binding_eV,kinetic_eV,electrons,make-up]": [[9.6, 25.3, 2, "90% Br 4p"], [9.8, 20.8, 2, "97% Br 4p"], [9.9, 26.2, 2, "88% Br 4p"], [10.2, 24.6, 2, "84% Br 4p"], [11.1, 41.0, 2, "48% Pt 5d, 35% Br 4p"], [11.9, 39.9, 2, "45% Br 4p, 35% Pt 5d"], [12.3, 30.0, 2, "65% Br 4p"], [12.5, 55.9, 4, "80% Pt 5d"], [13.5, 55.5, 2, "68% Pt 5d"], [17.8, 53.0, 8, "61% O 2p, 31% C 2p"], [18.3, 59.1, 4, "40% O 2p"], [20.7, 65.0, 2, "34% O 2p, 28% C 2s"], [20.8, 57.9, 2, "30% C 2s, 28% O 2p"], [23.5, 14.6, 4, "88% Br 4s"], [36.8, 79.7, 4, "56% O 2s"], [65.9, 64.5, 6, "99% Pt 5p", "DFT's"], [111.8, 50.3, 2, "97% Pt 5s", "DFT's"], [285.1, 435.4, 4, "99% C 1s", "DFT's"], [527.1, 793.7, 4, "100% O 1s", "DFT's"]], "BEB_cross_section_Å²": {"10 eV": 0.111, "12 eV": 1.48, "15 eV": 4.35, "20 eV": 8.57, "30 eV": 14.7, "50 eV": 19.4, "70 eV": 20.3, "100 eV": 19.7, "200 eV": 15.7, "500 eV": 9.3, "1000 eV": 5.66}, "its_peak": {"eV": 72, "Å²": 20.4}, "BEB_rate_coefficient_for_Maxwellian_electrons_m³_per_s": {"kT = 2 eV": 7.3e-16, "kT = 3 eV": 5.5e-15, "kT = 5 eV": 3.2e-14, "kT = 10 eV": 1.5e-13}, "agreement": "Its first level, at 9.63 eV, is 1% below ωB97M-V's vertical ionisation energy without its spin–orbit shift. Its peak is 16% above that on Hartree–Fock's levels, and its rate at kT = 3 eV is 34% above theirs."}, "in_ωB97M-V": {"dipole_moment_D": 4.82, "mean_polarisability_Å³": 16.3}, "atoms_in_ωB97X-D3(BJ)_Å": "Pt 0.000 0.000 0.000; Br -1.266 1.184 1.681; Br 1.346 -1.114 1.667; C -1.117 0.934 -1.234; O -1.783 1.495 -1.948; C 1.060 -0.984 -1.246; O 1.696 -1.571 -1.967", "run_times": ["ωB97X-D3(BJ) relaxations of a neutral species, with its vibrations, and its single points in four functionals and with spin–orbit coupling, and its ions at that structure, its Hartree–Fock orbitals and its dipole in small fields, in PySCF (7 atoms): 2,023 s on 8 vCPUs (AMD EPYC).", "ωB97X-D3(BJ) single points of a neutral and its cation, with the neutral's Hartree–Fock orbitals and G0W0 levels, in PySCF (7 atoms): 154 s on 8 vCPUs (AMD EPYC)."]}